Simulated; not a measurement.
{"formula": "V2WO8", "space_group": "Cm", "property": "Pockels effect", "method": {"name": "r²SCAN perturbation theory for χ⁽²⁾, the Raman tensors, the Born charges and the vibrations at Γ, in a clamped cell at 0 K and at low optical frequency", "program": "The DFT code, with our own scripts for combining those by Veithen, Gonze and Ghosez's formula", "known_error": "The error of these figures isn't known, since our tests against measurement counted no such run."}, "notes": ["The values leave out spin–orbit coupling.", "The remaining notes are on the crystal's structure and ground state.", "The gap in r²SCAN is typically 20 to 30% too narrow, by our tests."], "structure": {"cell": {"a": 18.967, "b": 3.665, "c": 4.107, "beta": 90.12}, "sites": [["V", "2a", 0, 0, 0], ["V", "2a", 0.3792, 0, 0.2066], ["W", "2a", 0.1899, 0, 0.0252], ["O", "2a", 0.0007, 0, 0.6158], ["O", "2a", 0.0908, 0, 0.0978], ["O", "2a", 0.1898, 0, 0.6052], ["O", "2a", 0.2884, 0, 0.1023], ["O", "2a", 0.3777, 0, 0.5907], ["O", "2a", 0.4806, 0, 0.0955], ["O", "2a", 0.6894, 0, 0.1147], ["O", "2a", 0.8981, 0, 0.112]], "relaxed_in": "r²SCAN", "starting_structure": "a calculated one from the Alexandria database"}, "values": {"largest_r_pm_per_V": null, "largest_n3r_pm_per_V": null, "largest_n3r_over_the_permittivity_along_the_field_pm_per_V": null}, "ground_state": {"method": "r²SCAN", "program": "dft", "energy_above_hull_meV_per_atom": 23, "magnetic_order": "none"}, "notes_on_the_results": {"notes": ["This run failed a check, so its figures are only in these notes, as calculated, and aren't given as values. The clamped permittivity, which follows the same vibrations, rests on a polar vibration so soft, at 27 cm⁻¹, that a small error in the forces would change it by more than a fifth. That vibration's kinetic energy is 46% W, 30% V and 24% O. The polar vibrations' springs are so weak, above all that of the one at 27 cm⁻¹, that an error of 0.06 eV/Å² in the force constants could change the result by more than a quarter.", "The electrons' response keeps r²SCAN's own gap, which is about 1.6 eV on its k-mesh, though a mesh can miss the band edges. The cell is clamped, as above its acoustic resonances, so the part that a piezoelectric strain adds is left out.", "r in pm/V, with its electrons' and its ions' parts in brackets, and x, y and z along a, b and c: r₄₂ = −28.9 (−0.87, −28.0), r₅₁ = −5.39 (−0.82, −4.57), r₁₁ = +3.90 (+0.53, +3.37), r₃₃ = −2.40 (−0.69, −1.71), r₆₂ = +1.74 (−0.11, +1.85), r₂₁ = −0.97 (−0.15, −0.82), and the other independent entries are smaller.", "The largest coefficient for any polarisation of the light and direction of the field is 29.0 pm/V, for light polarised at θ = 45° from z and φ = 93° from x, and a field at θ = 87° from z and φ = 90° from x. The clamped permittivity along that field is 126.", "Of that coefficient, taken as positive, the electrons give +0.89 pm/V and the ions +28.1. The ions' largest parts come from the vibrations at 27 cm⁻¹ (+23.6 pm/V, with its kinetic energy 46% on W, 30% on V and 24% on O) and 180 cm⁻¹ (+4.32 pm/V, with 89% on O). An error of 0.06 eV/Å² in the force constants could change the largest r by up to about 12.6 pm/V.", "The electrons' refractive index n at low frequency is 1.988 for light polarised at θ = 4° from z and φ = 180° from x; 2.422 along b; 2.512 at θ = 86° from z and φ = 0° from x (x lies along a, and z is normal to a and b). A field E changes the refractive index n by −n³rE/2.", "The product n³r reaches 311 pm/V, for light polarised at θ = 53° from z and φ = 92° from x, and a field at θ = 87° from z and φ = 89° from x. There n is 2.236 and r is 27.8 pm/V, of which the electrons give +0.86 pm/V and the ions +26.9. The ions' largest parts come from the vibrations at 27 cm⁻¹ (+22.6 pm/V, with its kinetic energy 46% on W, 30% on V and 24% on O) and 180 cm⁻¹ (+4.14 pm/V, with 89% on O). An error of 0.06 eV/Å² in the force constants could change the r in the largest n³r by up to about 12.0 pm/V.", "The ratio of n³r to the clamped permittivity along the field reaches 7.20 pm/V, for light polarised at θ = 51° from z and φ = 91° from x, and a field at θ = 10° from z and φ = 105° from x. There n is 2.221, the clamped permittivity is 9.55, and r is 6.31 pm/V, of which the electrons give +0.76 pm/V and the ions +5.54. The ions' largest parts come from the vibrations at 27 cm⁻¹ (+4.02 pm/V, with its kinetic energy 46% on W, 30% on V and 24% on O) and 180 cm⁻¹ (+0.74 pm/V, with 89% on O). An error of 0.06 eV/Å² in the force constants could change the r in the largest n³r over the permittivity by up to about 2.15 pm/V."]}, "run_times": {"this_property": ["r²SCAN DFPT Raman tensors and χ⁽²⁾ with their ground state (11 atoms, 64 k-points, further k-points of its own for the field's response): 2.5 min on 16 vCPUs (AMD EPYC).", "r²SCAN DFPT Γ-point phonons, permittivity and Born charges with their ground state (11 atoms, 100 k-points, further k-points of its own for the field's response): 35 s on 16 vCPUs (AMD EPYC).", "r²SCAN DFPT Γ-point phonons with their ground state (11 atoms, 432 k-points): 59 s on 16 vCPUs (AMD EPYC).", "Together these used 66 vCPU-minutes."]}}